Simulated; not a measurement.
{"formula": "Tl2USnTe4", "space_group": "P2/m", "property": "magnetic ground state among collinear orders", "method": {"name": "r²SCAN+rVV10", "program": "dft", "known_error": "On compounds of Ce, Yb and the actinides in our tests, it told rightly whether a magnet has a net moment or is an antiferromagnet in 29 of 41, and gave moments to 30 of 43 that have no magnetic order. Its competing phases and elements may have used any of our builds. Put on one zero, their energies agreed within 0.13 meV per atom in nine of ten, but about one magnetic run in fifty ended in another state."}, "notes": ["The moments are spins alone, and a site's is that within a sphere whose radius is about 0.4 of its atom's shortest bond.", "A label such as Te1 counts that element's sites, in the structure's order.", "A partly filled 5f shell has several states in r²SCAN, and a calculation can end in one that is up to 0.1 eV per atom above the lowest, with another gap and another ranking of the magnetic orders.", "The moments on uranium are the spins alone, without the orbital moment, which opposes the spin and is usually as large or larger. The real moments on uranium, and their order, may be quite different, or they may vanish.", "The ground state leaves out spin–orbit coupling, which may narrow or close its gap."], "caution": "Some of these results are doubtful; see the notes after them.", "values": {"magnetic_order": "antiferromagnetic", "kind_of_order_is_decided_in_this_method": true, "net_moment_μB_per_formula_unit": 0.0, "site_moments_μB": {"U": [2.2, -2.2], "Te1": [0.05, -0.05], "Te2": [0.06, -0.06]}, "list_of_orders": [{"order": "the ground state's order (spins opposed in none of the U–U pairs at 4.51 Å, all at 7.86 Å and none at 8.27 Å)", "energy_meV_per_magnetic_atom": -34}, {"order": "spins opposed in none of the U–U pairs at 4.51 Å, none at 7.86 Å and all at 8.27 Å", "energy_meV_per_magnetic_atom": -33}, {"order": "spins opposed in none of the U–U pairs at 4.51 Å, all at 7.86 Å and all at 8.27 Å", "energy_meV_per_magnetic_atom": -25}, {"order": "spins opposed in all of the U–U pairs at 4.51 Å, all at 7.86 Å and none at 8.27 Å", "energy_meV_per_magnetic_atom": -21}, {"order": "parallel spins", "energy_meV_per_magnetic_atom": 0}]}, "structure": {"cell": {"a": 7.868, "b": 4.511, "c": 8.253, "beta": 107.68}, "sites": [["Tl", "1a", 0, 0, 0], ["Tl", "1e", 0.5, 0.5, 0], ["U", "1f", 0, 0.5, 0.5], ["Sn", "1g", 0.5, 0, 0.5], ["Te", "2m", 0.2322, 0, 0.7168], ["Te", "2n", 0.2491, 0.5, 0.283]], "relaxed_in": "r²SCAN+rVV10", "starting_structure": "a calculated one from the Alexandria database"}, "ground_state": {"method": "r²SCAN+rVV10", "program": "dft", "energy_above_hull_meV_per_atom": 2}, "notes_on_the_results": {"notes": ["By their coarse meshes of k-points, the list's energies can be several meV off.", "Spins are parallel out to 4.51 Å, and opposed in all of the U–U pairs at 7.87 Å and in none at 8.25 Å. The spins form alternating (100) layers, 7.5 Å apart.", "This is the lowest state found from nine collinear starts. The list's distances and energies, per U, are from rougher runs with fewer k-points, on the structure relaxed from parallel spins. With the two compared states relaxed and with the full k-points, this state lies 6.4 meV per U below parallel spins. The list leaves out further states, from −21 up.", "The list's differences are far larger than the final runs', so its states probably have other fillings of the orbitals, and those differences aren't couplings of the spins.", "Its bands and formation energy have no values with spin–orbit coupling, since the further runs for that didn't find the crystal's gap again, even without the coupling.", "The sizes of their spin moments in μB with the coupling, and in brackets without it, are: U 2.08 (2.24).", "In r²SCAN+rVV10, a gap as narrow as this crystal's is often half the real one, or less."]}}